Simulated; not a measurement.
{"formula": "ZrSe2", "space_group": "P-3m1", "property": "the electronic and static permittivities, Born charges and optical vibrations at Γ", "method": {"name": "the dielectric response, starting from the crystal as relaxed in PBE0", "program": "our DFT code", "run_in": "PBE0", "by_quantity": ["birefringence: PBE0, of the electrons alone, at long wavelengths; in size", "refractive index: PBE0, of the electrons alone, at long wavelengths"], "in_general": "Perturbation theory gives the electronic permittivity and, except in most magnets, the Born charges. Where it can't take the ground state's functional, another stands in. Harmonic vibrations give the ions' part. Against measurements, r²SCAN's electronic permittivity was typically 5% off (HSE06's 2%), at worst 31% high or 66% low, and the top frequency 3%. Across 120 crystals, r²SCAN's static permittivity was typically 4% off below 20, and 21% above. Our DFT code gives the electrons' response and force constants. A repeat uses VASP. Our own scripts take slopes where runs give only forces or Berry phases, impose symmetry and sum rules, find the modes, and apply Gonze and Lee's formulas.", "caveats": ["Our DFT code calculated the response to a field and the vibrations at Γ by perturbation theory in PBE0, for the relaxed crystal. The field's k-mesh was a little too coarse. So the response is corrected by two thirds of the change that r²SCAN shows from that mesh to a converged one, since HSE06's electronic permittivity changed by about that share in our tests.", "Those differ slightly, which adds to the error of any difference between the runs, and can by itself fail a check."]}, "values": {"electronic_permittivity": 7.97, "static_permittivity": 35.9, "refractive_index": 2.823, "birefringence": 1.101, "lowest_optical_vibration_at_Γ_in_cm⁻¹": 108, "highest_vibration_at_Γ_without_the_longitudinal_shift_in_cm⁻¹": 260, "highest_vibration_at_Γ_with_the_longitudinal_shift_in_cm⁻¹": 270}, "structure": {"cell": {"a": 3.797, "c": 6.786}, "sites": [["Zr", "1a", 0, 0, 0], ["Se", "2d", "1/3", "2/3", 0.2299]], "relaxed_in": "PBE0", "starting_structure": "a calculated one from the Materials Project"}, "notes_on_the_results": {"notes": ["Our DFT code calculated the response to a field and the vibrations at Γ by perturbation theory in PBE0, for the relaxed crystal. The field's k-mesh was a little too coarse. So the response is corrected by two thirds of the change that r²SCAN shows from that mesh to a converged one, since HSE06's electronic permittivity changed by about that share in our tests. Uncorrected, its mean is 7.83.", "Electronic permittivity ε∞, with the ions held: 9.87 in the plane of a and b and 4.16 along c, with a mean of 7.97. Well below the gap and above the vibrations, the mean gives a refractive index of 2.823, and the birefringence is 1.101, with the lower index for a field along c.", "Born charges in e, as means over directions: Zr +5.14 (principal values +1.48, +6.96 and +6.96), Se −2.57 (principal values −3.48, −3.48 and −0.74).", "Static permittivity, with the ions free and the cell held: 51.6 in the plane of a and b and 4.49 along c, with a mean of 35.9. Of the 27.9 that the ions add to the mean, 27.8 comes from the vibration at 108 cm⁻¹ (kinetic energy 63% Zr and 37% Se). The polar vibrations' mean frequency, weighted by what each adds and taken over inverse squares, is 108 cm⁻¹.", "Optical vibrations at Γ, without the longitudinal shift, in cm⁻¹: 108* (×2), 147 (×2), 192, 260*. Those marked * are infrared-active. The lowest one's kinetic energy is 63% Zr and 37% Se, and the highest one's 63% Zr and 37% Se. With the field that a long polar wave brings, the highest frequency in any direction is 270 cm⁻¹."]}, "run_times": {"this_calculation": ["Our DFT code, PBE0 DFPT Γ-point phonons with their ground state (3 atoms, 320 k-points): 5.1 min on 32 vCPUs (Intel Xeon).", "Our DFT code, PBE0 single point (3 atoms, 144 k-points): 9 s on 16 vCPUs (AMD EPYC).", "Our DFT code, PBE0 DFPT permittivity and Born charges with their ground state (3 atoms, 144 k-points): 2.5 min on 16 vCPUs (Intel Xeon).", "Our DFT code, PBE0 DFPT permittivity and Born charges with their ground state (3 atoms, 405 k-points): 4.6 min on 32 vCPUs (Intel Xeon).", "Our DFT code, r²SCAN DFPT permittivity and Born charges with their ground state, 2 runs (3 atoms): 35 s (144 k-points) and 80 s (405 k-points) on 4 vCPUs (Intel Xeon).", "Our DFT code, r²SCAN DFPT permittivity and Born charges with their ground state (3 atoms, 320 k-points, 1,008-point k-mesh for the density and further k-points of its own for the field's response): 51 s on 4 vCPUs (Intel Xeon).", "Together these used 6.1 vCPU-hours."]}}